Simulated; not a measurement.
{"formula": "BeTe", "space_group": "F-43m", "property": "relaxed structure and ground state", "method": {"name": "r²SCAN", "program": "ABINIT 10.8.3", "in_general": "The crystal is relaxed with density functional theory in ABINIT, a plane-wave PAW code, using r²SCAN, a meta-GGA functional, with spin. DFT starts from a learned potential's guess (PET-MAD or PET-OMat) where that lies near the starting structure, and from the starting structure too where the guess goes far. A few collinear magnetic orders are tried wherever a moment survives, and the relaxation keeps the starting symmetry unless such an order lowers it. All this is at 0 K, for perfectly ordered crystals, without zero-point energy, spin–orbit coupling, a Hubbard U or long-range dispersion forces. ABINIT's PAW files are the JTH set, which was made with PBE.", "caveats": ["Spin–orbit coupling, which is left out, may narrow this gap. In our tests on 257 tellurides, pooled over methods from PBE and r²SCAN to hybrids and G₀W₀, it took 0.2 eV off the gap in the median, and up to 0.6."]}, "values": {"volume_Å3_per_atom": 22.75, "density_g_per_cm3": 4.99, "formation_energy_eV_per_atom": -0.469, "band_gap_eV": 2.36, "least_direct_gap_eV": 4.08, "magnetic_order": "none"}, "structure": {"cell": {"a": 5.667}, "sites": [["Be", "4a", 0, 0, 0], ["Te", "4c", 0.25, 0.25, 0.25]], "relaxed_in": "r²SCAN", "starting_structure": "a calculated one from the Materials Project", "before_relaxation": {"space_group": "F-43m", "cell": {"a": 5.663}, "sites": [["Be", "4a", 0, 0, 0], ["Te", "4c", 0.25, 0.25, 0.25]]}}, "notes_on_the_results": {"notes": ["Relaxed BeTe: space group F-43m, 2 atoms in the primitive cell, 22.75 Å³ per atom, 4.99 g/cm³", "Neighbours: Be has 4 Te at 2.45 Å [BeTe₄ tetrahedron]. Te has 4 Be at 2.45 Å.", "Formation energy: −0.469 eV per atom, from hcp Be (space group P6_3/mmc) and trigonal Te (space group P3_121).", "Magnetism: no moments survive from a start with parallel spins.", "Band gap (r²SCAN): 2.36 eV, indirect, from Γ to X. The least direct gap is 4.08 eV, at Γ. Spin–orbit coupling, which is left out, may narrow this gap. In our tests on 257 tellurides, pooled over methods from PBE and r²SCAN to hybrids and G₀W₀, it took 0.2 eV off the gap in the median, and up to 0.6."]}, "run_times": {"this_calculation": ["ABINIT, r²SCAN single point, 2 runs (2 atoms): 22 s (432 k-points) and 25 s (5×5×5 k-mesh, spin-polarised, light settings) on 16 vCPUs (AMD EPYC).", "The learned potential PET-OMat, finite-difference Hessian to precondition DFT's relaxation (2 atoms): 8 s on 4 vCPUs (AMD EPYC).", "ABINIT, r²SCAN relaxation (2 atoms, 5×5×5 k-mesh, 3 steps): 54 s on 16 vCPUs (AMD EPYC).", "ABINIT, r²SCAN single point with band energies (2 atoms, 6×6×6 k-mesh, bands at 56 k-points): 32 s on 16 vCPUs (AMD EPYC).", "Together these used 36 vCPU-minutes."]}}